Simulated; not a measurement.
{"material": "amorphous SiO₂/largely crystalline HfO₂ with an oxide layer of 75% Ce and 25% Gd", "family": "dipole layers between amorphous silica and largely crystalline hafnia", "design": {"dopant": "Ce", "codopant": "Gd", "share": 25}, "added_cations_1e14_per_cm2": {"Ce": 5.44, "Gd": 1.81}, "method": "Learned potentials made this structure. NEP89 quenched the two films, and PET-MAD relaxed them, and then, with every mass set to 25 u, melted the middle of the stack at 5000 K, held it at 3200 K for 4.5 ps, cooled it to 1400 K in 9 ps and then to 100 K, and relaxed it. r²SCAN in VASP at 420 eV (PAW, Γ point, dipole correction) then relaxed it for up to 12 steps, towards 0.12 eV/Å. Atoms tagged 0 stayed where the potentials put them, and those tagged 2 moved as one body. A threshold shift is the vacuum step of a blank, which is the same stack with a layer of HfO₂, less this stack's. The learned potential is poor for open 4f shells, so it melted Y in place of Gd, and only the DFT relaxation tells the two apart. There Gd is trivalent, with its 4f electrons held in the core, so their levels are left out of the gap. Our DFT code has no PAW file of Eu, Gd or Yb with 4f in the core, so VASP calculated these cells. The undoped ones are our DFT code's.", "check_against_measurements": "This method missed its check: for six elements, differences between mean shifts were 0.32 V off, where 0.25 was allowed and predicting no change gives 0.44. That supports a large change's direction, and not its size. The other quantities are unchecked. No measured shift was compared for Ce. Measured with Gd alone, in other stacks: about −0.35 V from a cap of unknown dose, though +0.11 V without the gate's silicon overlayer (Caraveo-Frescas et al., Applied Physics Letters, 2012).", "limits": "There is no silicon channel, gate metal or fixed charge, and the layer was put at the interface by hand. The potentials have no explicit long-range electrostatics. PET-MAD's energies favour large dipoles more than r²SCAN's do, so it probably exaggerates differences between layers. The slab's free faces can set its gap. The melt's height is fixed by an assumed volume for each oxide, which the added thickness mostly repeats.", "note": "This is one small glass. Its step scatters from glass to glass by 0.6 to 1.2 V, depending on the layer, so only the mean of many is a prediction. A state's shares are of its weight inside VASP's PAW spheres, and another division would give other shares.", "zero_of_the_shifts": "The blank only adds HfO₂ to HfO₂, which should shift nothing, yet its vacuum step lies 0.26 ± 0.05 V from that of the stack with no layer, for an unknown cause. So the zero of these shifts is unsure by about that much, and those from the blank were mostly more negative than the measured ones.", "threshold_shift_of_all_cells_V": {"mean": -0.508, "standard_error": 0.065, "cells": 121, "mean_from_the_stack_with_no_layer": -0.233}, "r2SCAN": {"vacuum_step_hafnia_less_silica_eV": 0.024, "slab_gap_eV": 1.059, "highest_filled_state_shares": {"O": 0.9, "Si": 0.0, "Hf": 0.09, "Gd": 0.0, "Ce": 0.01}, "lowest_empty_state_shares": {"O": 0.01, "Si": 0.0, "Hf": 0.0, "Gd": 0.0, "Ce": 0.99}, "threshold_shift_V": -1.846, "largest_force_left_eV_per_angstrom": 0.412, "dopants": {"Ce": {"effective_coordination_number": 4.44, "oxygen_bond_angstrom": 2.2, "share_of_its_oxygens_on_Si": 0.58, "share_of_its_oxygens_on_Hf": 0.38}, "Gd": {"effective_coordination_number": 5.63, "oxygen_bond_angstrom": 2.299, "share_of_its_oxygens_on_Si": 0.45, "share_of_its_oxygens_on_Hf": 0.55}}, "Si_O_Si_bridges": 39, "oxygens_on_one_Si": 18, "O_O_bonds": 0}, "structure_from_the_learned_potentials": {"cell_angstrom": [10.5, 10.5, 29.0], "elements": "O O Si O O O O O O Si Si Si Si O O Si O Si O O O Si Si O O Si O O Si O O O O Si O Si Si O O Si O O O O O O O O Si O O O Si O O O O Si Si Si Si O Si Si O O O O O Si O O Hf O O Hf O Hf Hf O O O Hf Hf O O Hf O Hf O Hf O O O Hf O Hf O O O O O Hf O O O O O O O O O O O O O O O O Hf O O Hf Hf O O O Hf O O Hf Hf O O O Hf O O Hf Hf O Hf Hf Hf O O Gd O Ce O Ce O O O Gd O O Ce O Ce O O O Ce O Ce O", "tags": "11001001010010001110111011101010100111100110100101100101011000010011101021212121212121112222221211111221222211121111211111121122221122221221212211111111111111111111111", "positions_angstrom": [[8.314, 10.381, 18.299], [4.198, 8.096, 9.588], [0.344, 5.976, 5.943], [9.718, 9.804, 5.132], [4.958, 5.07, 12.907], [4.152, 6.838, 7.63], [7.251, 0.693, 5.016], [9.391, 4.165, 10.374], [0.529, 8.757, 7.251], [8.545, 10.438, 10.26], [0.458, 9.596, 8.623], [3.5, 6.407, 6.203], [5.397, 4.679, 11.39], [6.832, 5.11, 6.493], [0.654, 3.058, 7.675], [5.507, 4.121, 6.362], [7.09, 10.278, 9.496], [8.145, 5.194, 10.437], [7.831, 5.577, 8.874], [6.113, 8.684, 7.636], [3.714, 0.582, 13.434], [3.987, 3.598, 9.021], [9.822, 6.139, 15.462], [4.323, 5.068, 5.746], [2.802, 8.899, 12.151], [1.781, 8.309, 11.005], [1.391, 2.42, 14.412], [5.189, 3.599, 7.87], [1.307, 2.061, 8.729], [5.562, 2.706, 5.49], [6.936, 4.328, 11.137], [8.28, 10.356, 7.22], [8.94, 1.514, 10.113], [6.818, 10.139, 7.903], [4.544, 0.043, 5.1], [5.024, 9.13, 17.01], [4.758, 4.537, 14.495], [5.059, 6.025, 10.573], [9.577, 9.449, 9.448], [5.759, 1.071, 5.653], [3.595, 9.379, 7.25], [3.244, 5.055, 9.067], [2.935, 2.363, 8.732], [9.48, 6.137, 6.873], [3.179, 4.871, 14.882], [8.721, 3.647, 7.224], [3.735, 7.748, 5.241], [1.638, 9.138, 9.634], [0.486, 8.895, 5.616], [0.871, 2.482, 10.232], [8.336, 6.522, 11.316], [1.92, 6.02, 6.421], [4.563, 8.34, 8.054], [8.479, 2.429, 18.286], [1.916, 9.595, 5.172], [4.518, 3.452, 10.624], [0.292, 7.362, 5.047], [3.722, 6.478, 9.804], [2.414, 10.207, 13.072], [8.717, 0.44, 5.748], [3.476, 9.358, 5.622], [0.119, 4.393, 5.465], [10.071, 3.192, 6.459], [9.834, 2.679, 10.818], [9.642, 1.796, 5.746], [0.574, 0.648, 8.247], [0.451, 8.014, 11.841], [2.409, 6.818, 10.72], [8.326, 1.175, 14.711], [8.234, 5.179, 7.36], [8.591, 9.987, 11.808], [5.866, 0.78, 7.249], [6.718, 5.708, 22.457], [1.61, 5.211, 18.223], [4.969, 6.822, 22.166], [5.005, 9.129, 19.989], [6.716, 4.335, 23.929], [5.073, 4.015, 19.864], [1.47, 3.045, 23.557], [6.62, 8.07, 20.028], [3.22, 4.336, 23.928], [6.674, 0.135, 20.311], [8.469, 8.295, 23.553], [10.183, 6.685, 18.524], [1.472, 9.55, 21.97], [8.214, 6.295, 15.525], [8.441, 4.025, 19.815], [4.678, 2.953, 14.156], [3.218, 5.708, 22.455], [3.218, 9.585, 23.929], [10.219, 0.462, 22.453], [10.219, 4.338, 23.93], [3.219, 1.895, 23.984], [6.719, 7.145, 23.982], [1.525, 9.222, 19.872], [1.47, 4.299, 21.973], [8.146, 10.229, 16.141], [10.262, 5.44, 20.258], [1.648, 10.446, 18.263], [10.179, 2.866, 20.073], [3.242, 0.156, 20.305], [8.467, 4.3, 21.974], [8.469, 3.044, 23.557], [1.385, 9.908, 14.29], [10.219, 1.896, 23.981], [3.218, 7.144, 23.98], [4.969, 1.573, 22.167], [10.219, 7.148, 23.981], [4.994, 2.398, 18.481], [10.221, 8.132, 19.991], [6.786, 2.843, 20.093], [8.467, 9.549, 21.969], [3.206, 1.998, 16.604], [10.268, 0.153, 20.218], [4.82, 5.259, 18.293], [1.604, 7.811, 18.301], [8.468, 6.824, 22.166], [3.195, 5.41, 20.368], [1.294, 2.514, 18.225], [6.737, 1.373, 18.635], [10.136, 0.295, 16.546], [8.941, 9.142, 14.525], [10.126, 1.264, 18.535], [6.718, 0.459, 22.456], [6.576, 0.982, 16.557], [8.458, 7.727, 18.213], [10.218, 9.588, 23.923], [1.47, 8.295, 23.553], [4.968, 9.546, 21.972], [1.47, 1.576, 22.166], [8.34, 9.045, 19.838], [1.361, 3.973, 19.88], [4.97, 4.297, 21.971], [6.72, 1.895, 23.983], [6.719, 9.586, 23.928], [4.969, 8.292, 23.555], [4.688, 7.801, 17.894], [8.468, 1.576, 22.165], [3.218, 0.459, 22.457], [3.227, 6.51, 18.718], [1.468, 6.825, 22.164], [3.171, 1.458, 18.628], [10.218, 5.71, 22.457], [4.97, 3.044, 23.555], [1.976, 4.548, 12.346], [5.018, 10.271, 18.261], [1.434, 9.1, 16.333], [9.87, 2.528, 12.398], [8.975, 7.948, 12.785], [6.732, 5.293, 20.316], [10.072, 0.916, 13.816], [10.302, 6.496, 13.938], [10.478, 4.678, 15.778], [6.484, 8.8, 16.364], [4.743, 1.174, 15.338], [3.284, 8.052, 20.134], [8.644, 5.207, 18.159], [6.86, 6.304, 17.211], [2.378, 7.5, 14.977], [2.619, 2.671, 12.628], [3.116, 2.923, 20.012], [10.487, 7.211, 16.496], [1.507, 0.732, 12.174], [2.071, 6.415, 13.449], [5.75, 5.156, 15.574], [1.746, 3.597, 16.205], [3.861, 9.655, 16.048]]}, "structure_after_r2SCAN": {"cell_angstrom": [10.5, 10.5, 29.0], "elements": "O O Si O O O O O O Si Si Si Si O O Si O Si O O O Si Si O O Si O O Si O O O O Si O Si Si O O Si O O O O O O O O Si O O O Si O O O O Si Si Si Si O Si Si O O O O O Si O O Hf O O Hf O Hf Hf O O O Hf Hf O O Hf O Hf O Hf O O O Hf O Hf O O O O O Hf O O O O O O O O O O O O O O O O Hf O O Hf Hf O O O Hf O O Hf Hf O O O Hf O O Hf Hf O Hf Hf Hf O O Gd O Ce O Ce O O O Gd O O Ce O Ce O O O Ce O Ce O", "tags": "11001001010010001110111011101010100111100110100101100101011000010011101021212121212121112222221211111221222211121111211111121122221122221221212211111111111111111111111", "positions_angstrom": [[8.32, 9.824, 18.244], [4.24, 8.029, 9.589], [0.344, 5.976, 5.943], [9.718, 9.804, 5.132], [4.881, 4.795, 12.824], [4.152, 6.838, 7.63], [7.251, 0.693, 5.016], [9.379, 4.049, 10.428], [0.529, 8.757, 7.251], [8.539, 10.354, 10.279], [0.458, 9.596, 8.623], [3.5, 6.407, 6.203], [5.336, 4.492, 11.303], [6.832, 5.11, 6.493], [0.654, 3.058, 7.675], [5.507, 4.121, 6.362], [7.082, 10.249, 9.5], [8.088, 5.016, 10.421], [7.838, 5.506, 8.883], [6.113, 8.684, 7.636], [3.622, 0.281, 13.415], [3.953, 3.514, 8.956], [9.759, 5.644, 15.326], [4.323, 5.068, 5.746], [2.746, 8.634, 12.095], [1.734, 8.115, 10.917], [1.342, 1.997, 14.392], [5.189, 3.599, 7.87], [1.302, 2.043, 8.715], [5.562, 2.706, 5.49], [6.868, 4.109, 11.027], [8.28, 10.356, 7.22], [8.949, 1.424, 10.153], [6.818, 10.139, 7.903], [4.544, 0.043, 5.1], [4.953, 8.605, 16.885], [4.682, 4.174, 14.377], [5.023, 5.875, 10.529], [9.566, 9.407, 9.419], [5.759, 1.071, 5.653], [3.595, 9.379, 7.25], [3.238, 4.971, 8.942], [2.927, 2.277, 8.634], [9.48, 6.137, 6.873], [3.04, 4.339, 14.617], [8.721, 3.647, 7.224], [3.735, 7.748, 5.241], [1.62, 9.053, 9.614], [0.486, 8.895, 5.616], [0.886, 2.399, 10.234], [8.167, 6.33, 11.331], [1.92, 6.02, 6.421], [4.563, 8.34, 8.054], [8.45, 1.857, 18.239], [1.916, 9.595, 5.172], [4.45, 3.304, 10.535], [0.292, 7.362, 5.047], [3.74, 6.387, 9.692], [2.326, 9.92, 13.018], [8.717, 0.44, 5.748], [3.476, 9.358, 5.622], [0.119, 4.393, 5.465], [10.071, 3.192, 6.459], [9.863, 2.568, 10.867], [9.642, 1.796, 5.746], [0.574, 0.648, 8.247], [0.393, 7.742, 11.704], [2.373, 6.661, 10.538], [8.194, 0.648, 14.607], [8.234, 5.179, 7.36], [8.591, 9.838, 11.809], [5.866, 0.78, 7.249], [6.694, 5.021, 22.348], [1.601, 4.621, 18.102], [4.945, 6.135, 22.057], [4.953, 8.533, 19.882], [6.693, 3.648, 23.82], [5.043, 3.404, 19.776], [1.446, 2.358, 23.448], [6.554, 7.443, 19.732], [3.196, 3.649, 23.819], [6.648, -0.531, 20.221], [8.445, 7.608, 23.444], [10.151, 6.098, 18.435], [1.448, 8.863, 21.861], [8.153, 5.696, 15.506], [8.412, 3.414, 19.728], [4.763, 2.592, 14.032], [3.194, 5.021, 22.345], [3.194, 8.898, 23.82], [10.195, -0.225, 22.344], [10.195, 3.651, 23.821], [3.195, 1.208, 23.874], [6.695, 6.458, 23.873], [1.483, 8.611, 19.774], [1.446, 3.612, 21.864], [8.113, 9.745, 16.113], [10.261, 4.807, 20.145], [1.592, 9.872, 18.171], [10.164, 2.24, 19.995], [3.209, -0.477, 20.192], [8.443, 3.613, 21.865], [8.445, 2.357, 23.447], [1.274, 9.526, 14.185], [10.195, 1.21, 23.872], [3.194, 6.457, 23.87], [4.945, 0.886, 22.057], [10.195, 6.461, 23.872], [4.972, 1.796, 18.426], [10.171, 7.513, 19.902], [6.758, 2.228, 20.036], [8.443, 8.862, 21.86], [3.205, 1.564, 16.538], [10.26, -0.481, 20.132], [4.809, 4.7, 18.246], [1.554, 7.211, 18.237], [8.444, 6.137, 22.056], [3.143, 4.772, 20.257], [1.26, 1.946, 18.132], [6.714, 0.783, 18.609], [10.069, -0.116, 16.443], [8.923, 8.662, 14.554], [10.114, 0.7, 18.497], [6.694, -0.228, 22.347], [6.591, 0.489, 16.551], [8.479, 7.202, 18.066], [10.194, 8.901, 23.813], [1.446, 7.608, 23.444], [4.944, 8.859, 21.863], [1.446, 0.889, 22.057], [8.294, 8.434, 19.734], [1.343, 3.365, 19.788], [4.946, 3.61, 21.862], [6.696, 1.208, 23.873], [6.696, 8.899, 23.819], [4.945, 7.605, 23.446], [4.546, 7.239, 17.679], [8.445, 0.889, 22.056], [3.194, -0.228, 22.348], [3.202, 5.926, 18.634], [1.444, 6.138, 22.055], [3.139, 0.865, 18.53], [10.194, 5.023, 22.348], [4.946, 2.357, 23.446], [1.891, 4.232, 12.157], [4.952, 9.702, 18.172], [1.341, 8.563, 16.21], [9.906, 2.342, 12.439], [8.945, 7.724, 12.711], [6.713, 4.661, 20.219], [10.011, 0.647, 13.807], [10.194, 6.133, 13.814], [10.458, 4.186, 15.566], [6.452, 8.306, 16.309], [4.796, 0.794, 15.282], [3.267, 7.43, 20.032], [8.6, 4.663, 18.115], [6.803, 5.831, 17.202], [2.333, 7.017, 14.87], [2.573, 2.397, 12.662], [3.076, 2.293, 19.912], [10.448, 6.653, 16.408], [1.451, 0.474, 12.114], [1.948, 6.057, 13.276], [5.558, 4.852, 15.508], [1.723, 3.159, 16.196], [3.825, 9.223, 15.926]]}, "run_times": ["melt and quench of 2 cells with the learned potential PET-MAD, 64 runs (167 atoms): 2,707 to 6,148 s each on 4 vCPUs (AMD EPYC, Intel Xeon).", "r²SCAN relaxation in VASP, 127 runs (167 atoms): 1,610 to 22,745 s each on 16 vCPUs (AMD EPYC, Intel Xeon).", "HSE06 single point in VASP, 4 runs (167 atoms): 1,684 to 2,945 s each on 16 vCPUs (AMD EPYC, Intel Xeon).", "r²SCAN relaxation in VASP, with no result as it passed its time limit: 24,004 s on 16 vCPUs (Intel Xeon)."]}